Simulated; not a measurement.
{"formula": "C18H30N4S2", "space_group": "P-1", "property": "spin–orbit splittings at the band edges", "method": {"name": "r²SCAN with spin–orbit coupling", "program": "dft", "known_error": "In our tests on 11 semiconductors with no atom heavier than tellurium, r²SCAN's split-off energies were typically 5% under the measured ones (in Carrier and Wei, arXiv:cond-mat/0403409), while its gaps are usually too narrow, and its spin splittings have had only one test against measurement (Sakano et al., arXiv:1205.3005)."}, "notes": ["The bands, and so the gap, were made self-consistent with spin–orbit coupling, with no atom moved.", "The crystal has an inversion, which with time reversal keeps every level twofold, so no band's spins are split.", "Coordinates of k are in the reciprocal axes of the conventional cell.", "The remaining notes are on the crystal's structure and ground state.", "In a crystal of molecules, the gap in r²SCAN+rVV10 was typically 35 to 45% narrower than by G₀W₀ in our tests."], "structure": {"cell": {"a": 6.224, "b": 9.089, "c": 9.155, "alpha": 82.51, "beta": 75.27, "gamma": 76.26}, "sites": [["C", "2i", 0.0197, 0.2044, 0.1052], ["C", "2i", 0.0414, 0.573, 0.4938], ["C", "2i", 0.2343, 0.7247, 0.8666], ["C", "2i", 0.2714, 0.5514, 0.8961], ["C", "2i", 0.2596, 0.8426, 0.5903], ["C", "2i", 0.3389, 0.7871, 0.9738], ["C", "2i", 0.3503, 0.7616, 0.7055], ["C", "2i", 0.374, 0.2436, 0.4918], ["C", "2i", 0.42, 0.9039, 0.313], ["H", "2i", 0.0204, 0.6129, 0.6047], ["H", "2i", 0.0481, 0.0808, 0.1249], ["H", "2i", 0.1023, 0.2468, 0.1783], ["H", "2i", 0.1026, 0.2317, -0.0124], ["H", "2i", 0.0889, 0.8991, 0.5841], ["H", "2i", 0.2197, 0.5579, 0.4334], ["H", "2i", 0.1992, 0.5202, 1.0149], ["H", "2i", 0.1911, 0.5036, 0.8256], ["H", "2i", 0.2593, 0.7567, 0.0913], ["H", "2i", 0.3118, 0.9109, 0.9575], ["H", "2i", 0.2525, 0.9024, 0.2978], ["H", "2i", 0.4528, 0.5004, 0.8701], ["H", "2i", 0.4515, 0.1643, 0.7709], ["H", "2i", 0.4442, 1.0204, 0.2967], ["H", "2i", 0.5212, 0.74, 0.9544], ["N", "2i", 0.4191, 0.291, 0.347], ["N", "2i", 0.4367, 0.8371, 0.4634], ["S", "2i", 0.107, 0.2762, 0.618]], "relaxed_in": "r²SCAN+rVV10", "starting_structure": "a measured one from the Crystallography Open Database"}, "values": {"r²SCAN_gap_without_the_coupling_eV": 3.96, "r²SCAN_gap_with_the_coupling_eV": 3.96, "valence_top_at": "zone-boundary point k = (0, 0.5, 0.5)", "conduction_bottom_at": "zone-boundary point k = (0.5, 0, 0)", "valence_spin_splitting_meV": 0, "valence_spin_splitting_coefficient_α_eV_Å": 0, "conduction_spin_splitting_meV": 0, "conduction_spin_splitting_coefficient_α_eV_Å": 0}, "ground_state": {"method": "r²SCAN+rVV10", "program": "dft", "energy_above_hull_meV_per_atom": 133, "magnetic_order": "none"}, "notes_on_the_results": {"notes": ["Without the coupling, neither edge is a threefold level that lies clear of the other bands, so no split-off energy is given.", "The remaining notes are on the crystal's structure and ground state.", "Its volume ends 8% smaller than in the measured structure from which it began. The calculation leaves out thermal and zero-point expansion."]}, "run_times": {"this_property": ["r²SCAN single point, 2 runs (54 atoms): 5 s (24 k-points) and 19 s (90 k-points) on 16 vCPUs.", "r²SCAN single point with band energies, 2 runs (54 atoms, 24 k-points): 12 s (bands at 31 k-points) and 44 s (bands at 114 k-points) on 16 vCPUs.", "r²SCAN+SOC single point with band energies (54 atoms, 24 k-points, with a search for the band edges over many further k-points): 16 s on 16 vCPUs (AMD EPYC).", "Together these used 26 vCPU-minutes."]}}